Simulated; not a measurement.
{"formula": "La2MgGa", "space_group": "P4/mmm", "property": "magnetic ground state among collinear orders", "method": {"name": "r²SCAN", "program": "dft", "known_error": "On metals with no moment on V to Ni or in an f shell in our tests, it told rightly whether a magnet has a net moment or is an antiferromagnet in 4 of 7, gave moments to 7 of 18 that have no magnetic order, and made weak magnets' moments several times too large. Its competing phases and elements may have used any of our builds. Put on one zero, their energies agreed within 0.13 meV per atom in nine of ten, but about one magnetic run in fifty ended in another state."}, "notes": ["The moments are spins alone, and a site's is that within a sphere whose radius is about 0.4 of its atom's shortest bond.", "The polarisation is averaged over about 0.1 eV."], "caution": "Some of these results are doubtful; see the notes after them.", "structure": {"cell": {"a": 3.842, "c": 7.897}, "sites": [["La", "2g", 0, 0, 0.273], ["Mg", "1c", 0.5, 0.5, 0], ["Ga", "1d", 0.5, 0.5, 0.5]], "relaxed_in": "r²SCAN", "starting_structure": "a calculated one from the Alexandria database"}, "values": {"magnetic_order": "ferromagnetic", "kind_of_order_is_decided_in_this_method": false, "net_moment_μB_per_formula_unit": 0.17, "magnetisation_T": 0.017, "site_moments_μB": {"La": 0.03}, "spin_polarisation_at_fermi_level_percent": 27, "list_of_orders": [{"order": "parallel spins", "energy_meV_per_magnetic_atom": -2.2}, {"order": "no moments", "energy_meV_per_magnetic_atom": 0}]}, "ground_state": {"method": "r²SCAN", "program": "dft", "energy_above_hull_meV_per_atom": 53}, "notes_on_the_results": {"notes": ["By their coarse meshes of k-points, the list's energies can be several meV off.", "The crystal lies 53 meV per atom above another structure of this formula, one built by analogy with a form of Ba₂MgGa, in space group Cmcm.", "The magnetic order is undecided, since the lowest states are too close to rank with confidence. The values are for one of them. DFT often gives a metal weak moments that the real one lacks, so this one's may not be real.", "This is the lowest state found from seven collinear starts. The list's distances and energies, per La, are from rougher runs with fewer k-points, on the structure relaxed from parallel spins. With the two compared states relaxed and with the full k-points, the best other state lies 0.5 meV per La higher."]}}